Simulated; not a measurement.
{"formula": "HgZnSeS", "space_group": "R3m", "property": "Pockels effect", "method": {"name": "r²SCAN perturbation theory for χ⁽²⁾, the Raman tensors and the Born charges, and r²SCAN+rVV10 finite displacements for the vibrations at Γ, in a clamped cell at 0 K and at low optical frequency", "program": "The DFT code, with our own scripts for combining those by Veithen, Gonze and Ghosez's formula", "known_error": "The error of these figures isn't known, since our tests against measurement counted no such run."}, "notes": ["The values leave out spin–orbit coupling.", "The remaining notes are on the crystal's structure and ground state.", "Without spin–orbit coupling, a narrow gap in r²SCAN+rVV10 of a compound of Sb, Te, Hg or Tl can be too wide as well as too narrow."], "caution": "Some of these results are doubtful; see the notes after them.", "values": {"largest_r_pm_per_V": null, "largest_n3r_pm_per_V": null, "largest_n3r_over_the_permittivity_along_the_field_pm_per_V": null}, "structure": {"cell": {"a": 4.069, "c": 20.016}, "sites": [["Hg", "3a", 0, 0, 0], ["Zn", "3a", 0, 0, 0.4971], ["Se", "3a", 0, 0, 0.8687], ["S", "3a", 0, 0, 0.3819]], "relaxed_in": "r²SCAN+rVV10", "starting_structure": "a calculated one from the Alexandria database"}, "ground_state": {"method": "r²SCAN+rVV10", "program": "dft", "energy_above_hull_meV_per_atom": 84, "magnetic_order": "none"}, "notes_on_the_results": {"notes": ["This run failed a check, so its figures are only in these notes, as calculated, and aren't given as values. In r²SCAN+rVV10 the least direct gap is only 0.61 eV, under our limit of 0.7 eV, below which a response of third order depends strongly on the gap, and may not be converged.", "The electrons' response keeps r²SCAN's own gap, which is about 0.6 eV on its k-mesh, though a mesh can miss the band edges. The cell is clamped, as above its acoustic resonances, so the part that a piezoelectric strain adds is left out.", "r in pm/V, with its electrons' and its ions' parts in brackets, and x along a and z along c: r₂₂ = −8.32 (−3.94, −4.38), r₅₁ = −5.68 (−2.41, −3.26), r₃₃ = +5.15 (+4.72, +0.43), r₁₃ = −3.90 (−2.52, −1.38), and symmetry gives the rest.", "The largest coefficient for any polarisation of the light and direction of the field is 11.4 pm/V, for light polarised at θ = 66° from z and φ = −30° from x, and a field at θ = 78° from z and φ = −30° from x. The clamped permittivity along that field is 14.6.", "Of that coefficient, taken as positive, the electrons give +5.25 pm/V and the ions +6.17. The ions' largest parts come from the vibrations at 32 cm⁻¹ (+4.31 pm/V, with its kinetic energy 38% on Hg, 32% on Se and 29% on Zn) and 192 cm⁻¹ (+1.13 pm/V, with 48% on Zn, 35% on Se and 15% on S).", "The electrons' refractive index n at low frequency is 2.795 for light polarised across c and 2.857 along it. A field E changes the refractive index n by −n³rE/2.", "The product n³r reaches 252 pm/V, for about the same light and field as r.", "The ratio of n³r to the clamped permittivity along the field reaches 17.3 pm/V, for about the same light and field as r."]}, "run_times": {"this_property": ["r²SCAN DFPT Raman tensors and χ⁽²⁾ with their ground state (4 atoms, 6×6×6 k-mesh, 12×12×12 k-mesh for the density and further k-points of its own for the field's response): 2.7 min on 16 vCPUs (Intel Xeon).", "r²SCAN+rVV10 finite-difference Γ-point phonons with their ground state (4 atoms, 500 k-points): 64 s on 4 vCPUs (Intel Xeon).", "r²SCAN DFPT permittivity and Born charges with their ground state (4 atoms, 500 k-points, further k-points of its own for the field's response): 37 s on 4 vCPUs (AMD EPYC 9R45).", "Together these used 50 vCPU-minutes."]}}